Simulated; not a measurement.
{"formula": "Sr7Mn4O12", "space_group": "P2_1/c", "property": "surface energy and band edges", "of": {"face": "(0 0 1)", "terminations": ["SrO, with SrO at 0.41 Å and Mn at 0.56 Å beneath it as cut", "O, with MnO at 0.55 Å beneath it as cut"]}, "method": {"name": "r²SCAN+U (U = 1.7 eV on Mn) on a slab", "program": "dft"}, "notes": ["The cut breaks 19.4 Sr–O (2.53 to 2.89 Å), 6.0 Mn–O (1.89 to 2.24 Å) and 1.5 Mn–Mn (2.55 Å) bonds per nm², for the two new faces together.", "The slab's two sides differ, so its energy and stress are their means, and any pair of numbers is in the order of the terminations.", "In the slab, the orbitals that have a U started from the crystal's own filling. The free atoms were slightly shaken. The outer ions' other fillings weren't searched, and one may lie lower.", "The slab is bare and stoichiometric. A learned potential (PET-OMat) chose its cut and starting positions, from which r²SCAN+U relaxed it, with its middle held.", "The remaining notes are on the crystal's structure and ground state.", "In our tests on oxides, the gap in r²SCAN with a U missed measured ones by 0.5 eV on average, and was about as often too wide as too narrow.", "r²SCAN+U can choose the wrong magnetic order, or give one to a crystal that really has none."], "caution": "Some of these results are doubtful; see the notes after them.", "structure": {"cell": {"a": 6.957, "b": 9.649, "c": 10.038, "beta": 93.45}, "sites": [["Sr", "2a", 0, 0, 0], ["Sr", "4e", 0.1646, 0.1498, 0.2894], ["Sr", "4e", 0.3529, 0.0105, 0.6713], ["Sr", "4e", 0.5008, 0.6824, 0.4686], ["Mn", "4e", 0.07, 0.6581, 0.9344], ["Mn", "4e", 0.2631, 0.6753, 0.727], ["O", "4e", 0.0038, 0.6023, 0.738], ["O", "4e", 0.1723, 0.2293, 0.5299], ["O", "4e", 0.1792, 0.6664, 0.3295], ["O", "4e", 0.3245, 0.5772, 0.9272], ["O", "4e", 0.3362, 0.5223, 0.6239], ["O", "4e", 0.4925, 0.2429, 0.2875]], "relaxed_in": "r²SCAN+U (U = 1.7 eV on Mn)", "starting_structure": "a measured one from the Crystallography Open Database", "slab": {"atoms": 92, "thickness_A": 20.0, "surface_cell": {"a": 6.96, "b": 9.65, "gamma": 90.0}}}, "values": {"mean_surface_energy_J_per_m2": null, "ionisation_energy_eV": null, "electron_affinity_eV": null}, "ground_state": {"method": "r²SCAN+U", "program": "dft", "energy_above_hull_meV_per_atom": 31, "magnetic_order": "antiferromagnetic"}, "notes_on_the_results": {"notes": ["The slab, or the cell that it's set against, may not have kept the crystal's state of spins and orbitals, since the slab has under a quarter of that cell's gap. So its figures are unreliable, and none is given as a value."], "on_the_method": {"known_error": "None applies, since it gives no value."}}, "run_times": {"this_property": ["The learned potential PET-OMat, first guess at the structure, which DFT may not use (46 atoms): 10 s on 4 vCPUs (Intel Xeon).", "The learned potential PET-OMat, screening and relaxations of candidate slabs, 4 runs: from 2.2 min (at most 96 atoms, 1 face) to 14 min (at most 200 atoms, 6 faces) on 16 vCPUs (AMD EPYC), summing to 26 min.", "r²SCAN+U single point, 21 runs (spin-polarised): from 28 s (46 atoms, 18 k-points) to 12 min (138 atoms, 15 k-points, cell with vacuum) on 16 vCPUs (AMD EPYC), summing to 99 min.", "r²SCAN+U single point, 4 runs (138 atoms, 48 k-points, spin-polarised, cell with vacuum): 23 to 49 min each on 32 vCPUs, summing to 2.1 h.", "r²SCAN+U relaxation in a fixed cell, 12 runs (spin-polarised): from 77 s (46 atoms, 18 k-points, 5 steps) to 23 min (92 atoms, 6 k-points, cell with vacuum, 29 steps) on 16 vCPUs (AMD EPYC), summing to 94 min.", "r²SCAN+U single point with band energies, 4 runs (spin-polarised): from 26 s (46 atoms, 12 k-points, bands at 1 k-point) to 19 min (138 atoms, 15 k-points, bands at 17 k-points, cell with vacuum) on 16 vCPUs (AMD EPYC), summing to 52 min.", "HSE06 single point with band energies (46 atoms, 12 k-points, bands at 2 k-points, spin-polarised): 1.9 min on 32 vCPUs (AMD EPYC).", "HSE06 single point (92 atoms, 2 k-points, spin-polarised, cell with vacuum): 73 min on 32 vCPUs (AMD EPYC).", "HSE06 single point, unfinished (92 atoms, 6 k-points, spin-polarised, cell with vacuum): 20 h on 32 vCPUs (AMD EPYC).", "Together these used 820 vCPU-hours.", "These runs were for 7 cuts of its faces together."]}}